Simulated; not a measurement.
{"material": "MgAl₂S₄ on Bi₂Te₂S", "family": "stacked monolayers of unlike semiconductors", "design": {"first": "Bi2Te2S", "second": "MgAl2S4"}, "what": "The band offsets of one monolayer on another. The barrier for an electron is the second sheet's conduction edge less the first's, and for a hole the first's valence edge less the second's. Where a sheet's two faces are of different elements, the one named last faces the other sheet. A polar sheet's free structure may be given either way up. No sheet's stability was tested. Structures are Cartesian, in Å.", "method": "The programs are VASP 6.6.1 (our patched build r9) and our DFT code, both without spin polarisation. Each free sheet is relaxed in r²SCAN+rVV10 in VASP, within its structure type, after a rough relaxation in PBEsol. Its band edges against the vacuum are from HSE06 in VASP, plus a shift by spin–orbit coupling. Its r²SCAN edges, which are given for comparison, are also VASP's, without the coupling. For Bi₂Te₂S, the spin–orbit shift is the difference between HSE06's bands with and without the coupling, in our DFT code. That sheet's bands are then interpolated onto a finer k-mesh, with the help of r²SCAN's bands with the coupling, also from our DFT code. For MgAl₂S₄, the spin–orbit shift is from r²SCAN in VASP. A slightly strained common cell gives the spacing, the binding and the dipole that joining makes, which is added to the offsets. The stack is relaxed in r²SCAN+rVV10 in VASP, with no dipole correction. Its binding and dipole are from single points in r²SCAN+rVV10 in our DFT code, with a dipole correction and without spin–orbit coupling. The common cell stands for a twisted or incommensurate stack, on which the spacing and binding depend. The sheets' mixing of states and screening of each other are left out, as are excitons, and an alloy is one ordered cell. The check against measurements used only VASP, with spin–orbit shifts from r²SCAN, so the steps in our DFT code are untested against measurement.", "check_against_measurements": {"summary": "No barrier for electrons was scored against a measurement in this family. Five between dichalcogenides of Mo, W or Pt were missed by 0.07 eV on average (Baranowski 2017, Li 2021, Catanzaro 2023, Zhao 2024, Zhang 2025). The one that was found for another sheet, from MoS₂ into BN, is converted from two measurements for holes that disagree (Xing 2020, Huberich 2026), and the calculation is 1.3 eV under their mean. The barrier for holes failed its check, mostly through doubtful measurements that it missed by up to 2.8 eV, as from WSe₂ into SnS₂ (Zribi 2019). It was 0.4 to 0.5 eV too small into BN from three dichalcogenides (Ulstrup 2019, Sushko 2020, Magorrian 2022), and 0.4 too large from MoSe₂ into PbI₂ (Xiao 2020). From WS₂ into GaS it is 0.97 eV, against 0.58 for stoichiometric GaS and 0.92 for a sulphur-poor film (Lu 2021). The least change below is a guess from those misses. No binding energy was checked.", "properties": {"barrier for electrons": {"bar": "unchecked", "least_change_taken_as_resolved": "0.6 eV"}}, "failed": {"barrier for holes": "an error in a change of 1.12 eV, against a bar of 0.35 and 1.07 for predicting no change, mostly through three doubtful measurements among nine"}}, "caution": "Some of these results are doubtful; see the notes after them.", "first": {"name": "Bi2Te2S", "formula": "Bi2Te2S", "structure_type": "five planes, like Bi₂Te₃", "edges_against_the_facing_vacuum_eV": {"r2SCAN": {"valence": -5.664, "conduction": -4.424}, "HSE06": {"valence": -5.842, "conduction": -4.404}, "HSE06_with_spin_orbit_shift": {"valence": -5.607, "conduction": -5.032}}, "edges_in_this_cell's_zone": ["0.12 Å⁻¹ from Γ", "Γ"], "gap_eV": 0.576, "least_direct_gap_eV": 0.724, "vacuum_rise_from_far_to_facing_side_eV": 0.0, "before_relaxing": {"symbols": ["Te", "Bi", "S", "Bi", "Te"], "cell": [[4.5, 0.0, 0.0], [-2.25, 3.897114, 0.0], [0.0, 0.0, 18.231097]], "positions": [[0.0, 0.0, 7.0], [0.0, 2.598076, 8.5], [2.25, 1.299038, 9.115549], [0.0, 0.0, 9.731097], [0.0, 2.598076, 11.231097]]}, "relaxed": {"symbols": ["Te", "Bi", "S", "Bi", "Te"], "cell": [[4.242655, 0.0, 0.0], [-2.121328, 3.674247, 0.0], [0.0, 0.0, 21.050007]], "positions": [[0.0, 0.0, 7.0], [0.0, 2.449498, 8.779352], [2.121328, 1.224749, 10.525004], [-0.0, 0.0, 12.270655], [0.0, 2.449498, 14.050007]]}}, "second": {"name": "MgAl2S4", "formula": "MgAl2S4", "structure_type": "octahedra between two planes of tetrahedra", "edges_against_the_facing_vacuum_eV": {"r2SCAN": {"valence": -5.553, "conduction": -3.004}, "HSE06": {"valence": -5.929, "conduction": -2.881}, "HSE06_with_spin_orbit_shift": {"valence": -5.899, "conduction": -2.881}}, "edges_in_this_cell's_zone": ["Γ", "M"], "gap_eV": 3.018, "least_direct_gap_eV": 3.237, "vacuum_rise_from_far_to_facing_side_eV": -0.0, "before_relaxing": {"symbols": ["Mg", "S", "Al", "S", "Al", "S", "S"], "cell": [[3.715232, 0.0, 0.0], [-1.857616, 3.217485, 0.0], [0.0, 0.0, 23.038373]], "positions": [[0.0, 0.0, 11.519186], [-0.0, 2.14499, 10.138035], [-0.0, 2.14499, 7.967679], [1.857616, 1.072495, 12.900337], [1.857616, 1.072495, 15.070693], [0.0, 0.0, 7.0], [0.0, 0.0, 16.038372]]}, "relaxed": {"symbols": ["Mg", "S", "Al", "S", "Al", "S", "S"], "cell": [[3.6778, 0.0, 0.0], [-1.8389, 3.185068, 0.0], [0.0, 0.0, 22.991426]], "positions": [[0.0, 0.0, 11.495713], [-0.0, 2.123379, 10.111002], [-0.0, 2.123379, 7.956874], [1.8389, 1.061689, 12.880424], [1.8389, 1.061689, 15.034552], [0.0, 0.0, 7.0], [0.0, 0.0, 15.991426]]}}, "alignment": "type I, with both carriers lowest in Bi₂Te₂S", "barriers_from_first_into_second_eV": {"electron": 2.07, "hole": 0.372}, "stack": {"principal_strains": [[0.0005, 0.0005], [-0.0005, -0.0005]], "spacing_A": 3.692, "rigid_binding_meV_per_A2": 12.02, "rise_of_second_sheet_by_the_dipole_eV": -0.08, "before_relaxing": {"symbols": ["Te", "Bi", "S", "Bi", "Te", "Te", "Bi", "S", "Bi", "Te", "Te", "Bi", "S", "Bi", "Te", "Mg", "S", "Al", "S", "Al", "S", "S", "Mg", "S", "Al", "S", "Al", "S", "S", "Mg", "S", "Al", "S", "Al", "S", "S", "Mg", "S", "Al", "S", "Al", "S", "S"], "cell": [[7.352048, 0.0, 0.0], [-3.676023, 6.36706, 0.0], [0.0, 0.0, 33.533433]], "positions": [[0.0, 4.244707, 7.0], [2.450683, 4.244706, 8.779352], [1.225341, 2.122353, 10.525004], [0.0, 4.244707, 12.270655], [2.450683, 4.244706, 14.050007], [0.0, 0.0, 7.0], [2.450683, -0.0, 8.779352], [-2.450682, 4.244706, 10.525004], [0.0, 0.0, 12.270655], [2.450683, -0.0, 14.050007], [3.676024, 2.122353, 7.0], [-1.225341, 2.122353, 8.779352], [4.901365, -1e-06, 10.525004], [3.676024, 2.122353, 12.270655], [-1.225341, 2.122353, 14.050007], [-1.528012, 3.35353, 22.03772], [0.31, 2.292353, 23.422431], [0.31, 2.292353, 25.576559], [5.824036, 1.231177, 20.653009], [5.824036, 1.231177, 18.498881], [-1.528012, 3.35353, 26.533433], [-1.528012, 3.35353, 17.542007], [2.148012, 3.35353, 22.03772], [3.986024, 2.292353, 23.422431], [3.986024, 2.292353, 25.576559], [2.148012, 1.231177, 20.653009], [2.148012, 1.231177, 18.498881], [2.148012, 3.35353, 26.533433], [2.148012, 3.35353, 17.542007], [0.31, 0.17, 22.03772], [-1.528011, 5.475883, 23.422431], [-1.528011, 5.475883, 25.576559], [3.986024, 4.414707, 20.653009], [3.986024, 4.414707, 18.498881], [0.31, 0.17, 26.533433], [0.31, 0.17, 17.542007], [3.986024, 0.17, 22.03772], [2.148013, 5.475883, 23.422431], [2.148013, 5.475883, 25.576559], [0.31, 4.414707, 20.653009], [0.31, 4.414707, 18.498881], [3.986024, 0.17, 26.533433], [3.986024, 0.17, 17.542007]]}, "relaxed": {"symbols": ["Te", "Bi", "S", "Bi", "Te", "Te", "Bi", "S", "Bi", "Te", "Te", "Bi", "S", "Bi", "Te", "Mg", "S", "Al", "S", "Al", "S", "S", "Mg", "S", "Al", "S", "Al", "S", "S", "Mg", "S", "Al", "S", "Al", "S", "S", "Mg", "S", "Al", "S", "Al", "S", "S"], "cell": [[7.352048, 0.0, 0.0], [-3.676023, 6.36706, 0.0], [0.0, 0.0, 33.73564]], "positions": [[0.000101, 4.246161, 7.001517], [2.450942, 4.246121, 8.779171], [1.227321, 2.127242, 10.52601], [0.000404, 4.246992, 12.270088], [2.453409, 4.252505, 14.048841], [0.00025, 0.001568, 7.0], [2.450465, 0.001559, 8.778879], [4.903529, 4.243249, 10.525874], [-0.000617, 0.001282, 12.272433], [2.44649, 0.001093, 14.054009], [3.67612, 2.123857, 7.001496], [6.127101, 2.123949, 8.779014], [1.221847, 6.368402, 10.526734], [3.676644, 2.123455, 12.270293], [6.128684, 2.118171, 14.051989], [-1.530428, 3.344499, 22.233339], [0.309704, 2.291873, 23.623923], [0.310451, 2.293483, 25.778967], [5.822779, 1.230995, 20.853262], [5.825238, 1.232233, 18.699233], [-1.526406, 3.354569, 26.73564], [-1.528285, 3.359415, 17.74569], [2.145543, 3.344531, 22.233496], [3.985707, 2.291855, 23.623875], [3.986473, 2.293485, 25.778988], [2.146504, 1.229788, 20.853624], [2.148246, 1.230388, 18.699835], [2.149617, 3.354595, 26.73563], [2.14738, 3.349493, 17.750663], [0.307645, 0.160902, 22.233696], [-1.528327, 5.475331, 23.624021], [-1.527572, 5.477004, 25.77895], [3.98392, 4.414482, 20.853768], [3.986499, 4.41713, 18.700136], [0.311601, 0.171066, 26.73563], [0.310283, 0.170696, 17.737531], [3.983523, 0.160872, 22.233454], [2.147677, 5.475421, 23.623957], [2.148454, 5.477036, 25.778959], [0.308458, 4.414352, 20.853955], [0.310131, 4.416625, 18.70053], [3.987619, 0.171066, 26.73563], [3.991385, 0.171225, 17.74207]]}}, "notes_on_the_results": {"warnings": ["One barrier is too near zero for this method to settle the type of alignment.", "MgAl₂S₄ isn't polar when free, but distorts in the stack. By our DFT code's single point on that sheet alone, the vacuum level then rises by 0.03 eV across it (6% of the smaller gap), from the first sheet's side to the second's. The dipole and the barriers leave that step out."]}, "run_times": ["HSE06 bands of a free sheet in our DFT code, on 12×12 k-points (5 atoms): 15 s on 16 vCPUs (AMD EPYC).", "HSE06 bands of a free sheet with spin–orbit coupling in our DFT code, on 12×12 k-points (5 atoms): 1,096 s on 16 vCPUs (Intel Xeon).", "r²SCAN bands of a free sheet with spin–orbit coupling in our DFT code, on 24×24 k-points (5 atoms): 25 s on 16 vCPUs (Intel Xeon).", "single point in r²SCAN+rVV10, in our DFT code, 3 runs (15 to 43 atoms): 18 to 26 s each on 8 vCPUs (AMD EPYC, Intel Xeon)."]}